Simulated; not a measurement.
{"formula": "Mg2VPd8", "space_group": "C2/m", "property": "relaxed structure and formation energy", "method": {"name": "r²SCAN", "program": "dft", "known_error": "On magnetic metals in our tests, it missed measured formation enthalpies by 0.08 eV per atom and volumes by 2% on average. Its competing phases and elements may have used any of our builds. Put on one zero, their energies agreed within 0.13 meV per atom in nine of ten, but about one magnetic run in fifty ended in another state."}, "notes": ["A learned potential took the relaxation's first steps, and DFT finished it. No distortion of lower symmetry was looked for, except any that an order of spins or orbitals brings, so the crystal may be unstable against one.", "The hull is built from a list of measured and predicted phases of these elements, in the same method. Most of those were relaxed by a learned potential and then loosely by DFT, which in a few left the potential's cell as it was.", "In our tests the cohesive energies of 22 transition metals missed by 0.4 eV per atom on average, and a compound carries its elements' errors in proportion.", "The states at the Fermi level are averaged over about 0.1 eV.", "A label such as Pd1 counts that element's sites, in the structure's order.", "The formation energy is relative to hcp Mg, bcc V and fcc Pd (ferromagnetic in r²SCAN, unlike the real metal; the moments lower that metal by about 10 meV per Pd atom).", "Our list of phases has no other structure of this formula, so none was compared.", "r²SCAN can give a metal moments that are too large, or that the real one lacks, and can choose the wrong order."], "values": {"formation_energy_eV_per_atom": -0.403, "energy_above_hull_meV_per_atom": 48, "cohesive_energy_eV_per_atom": 4.12, "band_gap_eV": 0.0, "states_at_fermi_level_per_eV_per_atom": 0.55, "unenhanced_sommerfeld_coefficient_mJ_per_K2_per_mol_of_atoms": 1.3, "density_g_per_cm3": 9.52, "volume_Å3_per_atom": 15.08, "magnetic_order": "antiferromagnetic", "kind_of_order_is_decided_in_this_method": true, "net_moment_μB_per_formula_unit": 0.0, "dimensions_of_bonding": 3, "is_polar": false, "nearest_neighbours_Å": {"Mg–Pd": 2.66, "V–Pd": 2.69, "Pd–Pd": 2.72}, "neighbours": {"Mg": "10 Pd at 2.66 to 2.82 Å and 2 Mg at 2.99 Å [cuboctahedron]", "V": "12 Pd (2 at 2.69, 2 at 2.72 and 8 at 2.78 Å) [cuboctahedron]", "Pd1": "1 V at 2.72 Å, 3 Mg (2 at 2.74 and 1 at 2.81 Å) and 8 Pd (2 at 2.76, 3 at 2.78 and 3 at 2.86 Å) [cuboctahedron]", "Pd2": "3 Mg (1 at 2.66 and 2 at 2.75 Å), 1 V at 2.69 Å and 8 Pd at 2.75 to 2.83 Å [cuboctahedron]", "Pd3": "7 Pd at 2.72 to 2.80 Å, 2 V at 2.78 Å and 3 Mg (2 at 2.79 and 1 at 2.82 Å) [cuboctahedron]", "Pd4": "1 Mg at 2.70 Å, 9 Pd at 2.72 to 2.86 Å and 2 V at 2.78 Å [cuboctahedron]"}, "shortest_distances_of_other_pairs_Å": {"Mg–V": 3.88, "V–V": 4.0}, "lowest_mixture_of_other_formulas": [{"formula": "MgVPd6", "space_group": "P4/mmm", "share_of_atoms": 0.727, "formation_energy_eV_per_atom": -0.4, "structure_is_from": "Alexandria"}, {"formula": "MgPd2", "space_group": "Pnma", "share_of_atoms": 0.273, "formation_energy_eV_per_atom": -0.587, "structure_is_from": "the Materials Project"}], "energy_above_that_mixture_meV_per_atom": 48}, "structure": {"cell": {"a": 13.982, "b": 3.996, "c": 6.185, "beta": 106.28}, "sites": [["Mg", "4i", 0.2779, 0, 0.3481], ["V", "2a", 0, 0, 0], ["Pd", "4i", 0.0938, 0, 0.4496], ["Pd", "4i", 0.1777, 0, 0.9132], ["Pd", "4i", 0.3622, 0, 0.8196], ["Pd", "4i", 0.4588, 0, 0.2725]], "relaxed_in": "r²SCAN", "before_relaxation": {"source": "a calculated one from the Alexandria database", "space_group": "C2/m", "cell": {"a": 14.093, "b": 4.023, "c": 6.238, "beta": 106.39}, "sites": [["Mg", "4i", 0.2784, 0, 0.3489], ["V", "2a", 0, 0, 0], ["Pd", "4i", 0.0935, 0, 0.4478], ["Pd", "4i", 0.1774, 0, 0.9141], ["Pd", "4i", 0.3631, 0, 0.8209], ["Pd", "4i", 0.459, 0, 0.2706]]}}, "run_times": {"relaxation_and_ground_state": ["The learned potential PET-OMat, first guess at the structure, which DFT may not use (11 atoms): 9 s on 4 vCPUs (AMD EPYC).", "r²SCAN single point, 2 runs (11 atoms): 16 s (200 k-points, light settings) and 20 s (72 k-points, spin-polarised) on 4 vCPUs (AMD EPYC).", "r²SCAN single point, 13 runs (spin-polarised): from 7 s (11 atoms, 240 k-points, light settings) to 79 s (22 atoms, 320 k-points) on 16 vCPUs (AMD EPYC), summing to 5.8 min.", "r²SCAN relaxation, 2 runs (spin-polarised): 28 s (11 atoms, 240 k-points, 5 steps) and 60 s (22 atoms, 5×5×5 k-mesh, 4 steps) on 16 vCPUs (AMD EPYC).", "r²SCAN single point with band energies, 2 runs (22 atoms, 320 k-points, spin-polarised): 2.0 min (bands at 211 k-points) and 3.4 min (bands at 210 k-points) on 16 vCPUs (AMD EPYC).", "Together these used 3.4 vCPU-hours."]}}